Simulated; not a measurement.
{"material": "Al(001) on BeAl₂O₄(101) (olivine structure)", "family": "metal films on oxides and halides", "design": {"metal": "Al(001)", "substrate": "BeAl2O4(101)"}, "interface": "Al(001) on BeAl₂O₄(101) (olivine structure)", "metal_structure": "fcc", "model": "A clean film on a clean face, at 0 K. It is strained to a common cell with at least six of its atoms to a layer, and never to a smaller one or a multiple of that, even where the two lattices match, so it usually meets the face at many different sites. The work of adhesion is the work to part them, or twice the metal's surface energy if that is less. The contact angle follows from it by the Young–Dupré equation.", "method": "r²SCAN+rVV10 with PAW at 450 eV, in the DFT code. The learned potential PET-MAD searched for the face's reconstruction and the film's placing, and DFT relaxed the lowest that it found, with the ceramic's lower half held and the film's outer layers rigid. There is no dipole correction. Each material's crystal and surface energy, and an insulator's band edges, were calculated once beforehand, and aren't among this design's timed runs.", "check_against_measurements": {"summary": "The work of adhesion was compared with published wetting, mostly read at second hand (Harding 1970, Ogino 1973, Li 1992, Gladkikh 2015, and others). Nearly all is of liquid drops, whose works were divided by 0.78, the median ratio of the liquids' measured tensions to the calculated surface energies. On 46 pairs, changes were 0.73 J/m² off, against 0.84 for predicting none, but changes of substrate alone were no better than predicting none, and Fe, Co and Ni on silica came out about 1 J/m² too low. So the least change is supported only for a change of metal. A single contact angle, fitted to all pairs, does better, at 0.60. Pairs that reacted in the laboratory were left out, though some are allowed here, such as Ti on MgO. The angle was not scored, and the height and the barrier are unchecked. Three pairs that were found later, on Y₂O₃ and BaTiO₃, were missed by 0.4 to 0.6 J/m², and leave those figures nearly as they are. Only 16 of the listed crystals were compared, so the rest are unchecked, as are films of Sb, Bi and compounds.", "properties": {"work of adhesion": {"bar": "missed, with an error in a change of 0.73 J/m² where at most 0.45 was allowed, and 73% of signs right where 80% were needed", "least_change_taken_as_resolved": "0.8 J/m²"}}, "failed": {"a work of adhesion's change between two substrates": "an error in a change of 0.68 J/m², against a bar of 0.45 and 0.60 for predicting no change"}}, "caution": "Some of these results are doubtful; see the notes after them.", "work_of_adhesion_J_per_m2": 1.22, "work_to_part_J_per_m2": 1.22, "work_to_part_before_sides_relax_J_per_m2": 2.34, "work_to_part_by_PET_MAD_J_per_m2": 0.88, "contact_angle_degrees": 89, "metal_surface_energy_J_per_m2": 1.2, "ceramic_surface_energy_mean_of_both_faces_J_per_m2": 2.5, "first_layer_above_highest_ceramic_atom_angstrom": 1.11, "first_layer_to_nearest_ceramic_atom": {"Al–Be": {"least_angstrom": 2.39, "mean_angstrom": 3.11}, "Al–O": {"least_angstrom": 1.87, "mean_angstrom": 2.47}, "Al–Al": {"least_angstrom": 2.73, "mean_angstrom": 3.04}}, "in_the_top_angstrom_of_a_cell_of_the_bare_face": "2 Be and 4 O", "area_angstrom2": 113.3, "film_principal_strains": [0.0506, -0.0315], "angle_as_laid_between_film_shortest_in_plane_bond_and_face_shortest_repeat_degrees": 0.0, "k_mesh": [5, 2, 1], "electron_barrier_with_HSE06_edges_eV": 3.68, "ceramic_HSE06_gap_on_its_mesh_eV": 8.39, "barrier_range_over_the_middle_atoms_eV": 0.95, "barrier_definition": "The bulk's HSE06 conduction edge, lined up on the electrostatic potential at the slab's middle atoms, less the slab's r²SCAN+rVV10 Fermi level. The range is the span of those atoms' line-ups. That span is between single sites of a thin, relaxed slab, and isn't the mean's error. In 173 test designs the innermost atoms alone moved the mean by at most about 0.25 eV.", "bulk_HSE06_and_r2SCAN_edges_seconds_on_16_CPUs": 66, "crystals": ["BeAl₂O₄ is indexed in Pnma, with a = 9.386 Å, b = 5.464 Å, c = 4.415 Å, as DFT relaxed it. It started from the Crystallography Open Database's entry 9005861, which PET-MAD relaxed first."], "structure_relaxed_by_PET_MAD": {"cell_angstrom": [[0.0, 5.464, 0.0], [-20.745, 0.0, 0.0], [0.0, 0.0, 30.518]], "elements": ["Be", "Be", "O", "O", "O", "O", "Be", "Be", "O", "O", "O", "O", "Al", "Al", "Al", "Al", "O", "O", "O", "O", "O", "O", "O", "O", "Al", "Al", "Al", "Al", "Al", "Al", "Al", "Al", "O", "O", "O", "O", "O", "O", "O", "O", "Al", "Al", "Al", "Al", "O", "O", "O", "O", "Be", "Be", "O", "O", "O", "O", "Be", "Be", "Be", "Be", "O", "O", "O", "O", "Be", "Be", "O", "O", "O", "O", "Al", "Al", "Al", "Al", "O", "O", "O", "O", "O", "O", "O", "O", "Al", "Al", "Al", "Al", "Al", "Al", "Al", "Al", "O", "O", "O", "O", "O", "O", "O", "O", "Al", "Al", "Al", "Al", "O", "O", "O", "O", "Be", "Be", "O", "O", "O", "O", "Be", "Be", "Be", "Be", "O", "O", "O", "O", "Be", "Be", "O", "O", "O", "O", "Al", "Al", "Al", "Al", "O", "O", "O", "O", "O", "O", "O", "O", "Al", "Al", "Al", "Al", "Al", "Al", "Al", "Al", "O", "O", "O", "O", "O", "O", "O", "O", "Al", "Al", "Al", "Al", "O", "O", "O", "O", "Be", "Be", "O", "O", "O", "O", "Be", "Be", "Al", "Al", "Al", "Al", "Al", "Al", "Al", "Al", "Al", "Al", "Al", "Al", "Al", "Al", "Al", "Al", "Al", "Al", "Al", "Al", "Al", "Al", "Al", "Al", "Al", "Al", "Al", "Al", "Al", "Al", "Al", "Al", "Al", "Al", "Al", "Al", "Al", "Al", "Al", "Al", "Al", "Al", "Al", "Al", "Al", "Al", "Al", "Al", "Al", "Al", "Al", "Al", "Al", "Al", "Al", "Al"], "positions_angstrom": [[-4.685, 1.367, 5.5], [-15.057, 1.367, 5.5], [-4.823, 5.427, 5.797], [-15.195, 5.427, 5.797], [-4.823, 2.772, 5.797], [-15.195, 2.772, 5.797], [-7.535, 1.367, 6.229], [-17.907, 1.367, 6.229], [-9.052, 1.366, 6.188], [-19.424, 1.366, 6.188], [-9.594, 4.098, 6.244], [-19.966, 4.098, 6.244], [-0.918, 4.098, 6.787], [-11.29, 4.098, 6.787], [-5.936, 4.099, 6.508], [-16.309, 4.099, 6.508], [-2.63, 4.099, 6.742], [-13.003, 4.099, 6.742], [-2.621, 1.367, 6.972], [-12.994, 1.367, 6.972], [-7.116, 0.022, 6.949], [-17.489, 0.022, 6.949], [-7.116, 2.711, 6.95], [-17.488, 2.711, 6.95], [-9.011, 5.452, 7.374], [-19.384, 5.452, 7.374], [-9.011, 2.744, 7.374], [-19.384, 2.744, 7.374], [-3.685, 5.45, 7.411], [-14.057, 5.45, 7.411], [-3.685, 2.748, 7.412], [-14.057, 2.748, 7.412], [-0.466, 5.404, 7.964], [-10.838, 5.404, 7.964], [-0.466, 2.792, 7.964], [-10.838, 2.792, 7.964], [-4.872, 4.099, 7.986], [-15.244, 4.099, 7.986], [-4.85, 1.367, 8.235], [-15.222, 1.367, 8.235], [-1.513, 1.366, 8.574], [-11.885, 1.366, 8.574], [-6.643, 1.367, 8.639], [-17.016, 1.367, 8.639], [-8.539, 1.366, 8.664], [-18.912, 1.366, 8.664], [-8.842, 4.098, 8.751], [-19.215, 4.098, 8.751], [-0.083, 4.098, 8.95], [-10.455, 4.098, 8.95], [-2.877, 0.082, 9.176], [-13.25, 0.082, 9.176], [-2.877, 2.651, 9.176], [-13.249, 2.651, 9.176], [-5.576, 4.098, 9.389], [-15.948, 4.098, 9.389], [-3.826, 1.367, 9.554], [-14.198, 1.367, 9.554], [-6.537, 5.368, 9.787], [-16.91, 5.368, 9.787], [-6.537, 2.829, 9.787], [-16.91, 2.829, 9.787], [-9.226, 1.366, 10.092], [-19.598, 1.366, 10.092], [-0.539, 1.366, 10.186], [-10.911, 1.366, 10.186], [-0.815, 4.098, 10.292], [-11.187, 4.098, 10.292], [-2.761, 4.098, 10.375], [-13.133, 4.098, 10.375], [-7.964, 4.098, 10.407], [-18.336, 4.098, 10.407], [-4.586, 4.098, 10.731], [-14.959, 4.098, 10.731], [-4.471, 1.366, 10.99], [-14.843, 1.366, 10.99], [-8.955, 0.085, 11.11], [-19.328, 0.085, 11.11], [-8.955, 2.647, 11.11], [-19.328, 2.647, 11.11], [-0.453, 0.0, 11.482], [-10.825, 0.0, 11.482], [-0.453, 2.732, 11.482], [-10.825, 2.732, 11.482], [-5.639, 0.0, 11.482], [-16.011, 0.0, 11.482], [-5.639, 2.732, 11.482], [-16.011, 2.732, 11.482], [-2.321, 5.374, 11.876], [-12.69, 5.379, 11.892], [-2.32, 2.823, 11.877], [-12.69, 2.818, 11.893], [-6.808, 4.098, 11.967], [-17.165, 4.098, 11.986], [-6.701, 1.366, 12.259], [-17.053, 1.366, 12.27], [-3.299, 1.367, 12.522], [-13.695, 1.366, 12.551], [-8.525, 1.366, 12.57], [-18.895, 1.366, 12.597], [-0.098, 1.366, 12.718], [-10.447, 1.366, 12.708], [-0.372, 4.098, 12.83], [-10.742, 4.098, 12.803], [-2.03, 4.099, 12.861], [-12.425, 4.099, 12.863], [-4.735, 0.091, 13.15], [-15.094, 0.094, 13.197], [-4.734, 2.64, 13.15], [-15.094, 2.637, 13.197], [-7.472, 4.098, 13.372], [-17.859, 4.098, 13.402], [-5.652, 1.366, 13.558], [-16.058, 1.366, 13.617], [-8.427, 5.354, 13.803], [-18.788, 5.382, 13.794], [-8.426, 2.842, 13.804], [-18.787, 2.813, 13.795], [-0.773, 1.367, 14.116], [-11.096, 1.366, 14.104], [-2.434, 1.367, 14.192], [-12.747, 1.366, 14.221], [-2.708, 4.099, 14.286], [-13.057, 4.098, 14.313], [-4.64, 4.098, 14.302], [-15.022, 4.098, 14.363], [-9.803, 4.097, 14.376], [-20.181, 4.098, 14.473], [-6.441, 4.099, 14.67], [-16.818, 4.098, 14.754], [-6.331, 1.367, 14.972], [-16.72, 1.366, 15.062], [-0.505, 0.089, 15.175], [-10.779, 0.066, 15.133], [-0.507, 2.646, 15.173], [-10.779, 2.666, 15.131], [-2.372, 0.006, 15.503], [-12.665, 0.009, 15.513], [-2.372, 2.729, 15.503], [-12.664, 2.726, 15.513], [-7.511, 0.034, 15.457], [-17.978, 0.0, 15.535], [-7.511, 2.7, 15.459], [-17.978, 2.732, 15.536], [-4.246, 5.386, 15.828], [-14.526, 5.392, 15.951], [-4.247, 2.815, 15.83], [-14.524, 2.802, 15.952], [-8.436, 4.1, 16.183], [-19.07, 4.098, 15.974], [-8.545, 1.366, 16.062], [-18.986, 1.366, 16.162], [-5.234, 1.368, 16.467], [-15.613, 1.366, 16.565], [-20.722, 1.368, 16.464], [-10.251, 1.364, 16.418], [-2.093, 1.368, 16.747], [-12.206, 1.368, 16.728], [-2.38, 4.101, 16.809], [-12.541, 4.1, 16.784], [-4.037, 4.102, 16.778], [-14.167, 4.099, 16.904], [-6.472, -0.017, 17.22], [-16.92, -0.008, 17.234], [-6.476, 2.749, 17.218], [-16.922, 2.741, 17.235], [-7.325, 4.1, 17.42], [-16.323, 4.097, 17.67], [-30.351, 5.49, 18.921], [-26.191, 5.449, 18.821], [-23.292, 4.096, 18.687], [-20.726, 5.481, 19.018], [-17.904, 5.521, 18.923], [-14.61, 5.503, 19.125], [-32.784, 4.109, 18.606], [-30.351, 8.205, 18.924], [-26.189, 8.226, 18.818], [-23.66, 6.827, 18.438], [-20.728, 8.19, 19.017], [-17.911, 8.154, 18.924], [-14.615, 8.191, 19.126], [-32.92, 6.84, 18.616], [-31.187, 6.844, 21.095], [-28.153, 6.85, 20.807], [-25.198, 6.846, 21.038], [-22.312, 6.84, 20.931], [-19.343, 6.842, 21.046], [-16.362, 6.848, 20.935], [-13.347, 6.845, 21.156], [-31.172, 4.112, 21.113], [-28.216, 4.118, 20.471], [-25.14, 4.114, 21.05], [-22.184, 4.109, 21.109], [-19.272, 4.11, 21.012], [-16.358, 4.116, 20.85], [-13.342, 4.112, 21.111], [-29.651, 5.482, 23.023], [-26.687, 5.482, 23.023], [-23.724, 5.482, 23.023], [-20.76, 5.482, 23.023], [-17.796, 5.482, 23.023], [-14.833, 5.482, 23.023], [-32.614, 5.482, 23.023], [-29.651, 8.214, 23.023], [-26.687, 8.214, 23.023], [-23.724, 8.214, 23.023], [-20.76, 8.214, 23.023], [-17.796, 8.214, 23.023], [-14.833, 8.214, 23.023], [-32.614, 8.214, 23.023], [-31.132, 6.848, 25.018], [-28.169, 6.848, 25.018], [-25.205, 6.848, 25.018], [-22.242, 6.848, 25.018], [-19.278, 6.848, 25.018], [-16.315, 6.848, 25.018], [-13.351, 6.848, 25.018], [-31.132, 4.116, 25.018], [-28.169, 4.116, 25.018], [-25.205, 4.116, 25.018], [-22.242, 4.116, 25.018], [-19.278, 4.116, 25.018], [-16.315, 4.116, 25.018], [-13.351, 4.116, 25.018]]}, "structure_relaxed_by_DFT": {"cell_angstrom": [[0.0, 5.464, 0.0], [-20.745, 0.0, 0.0], [0.0, 0.0, 30.518]], "elements": ["Be", "Be", "O", "O", "O", "O", "Be", "Be", "O", "O", "O", "O", "Al", "Al", "Al", "Al", "O", "O", "O", "O", "O", "O", "O", "O", "Al", "Al", "Al", "Al", "Al", "Al", "Al", "Al", "O", "O", "O", "O", "O", "O", "O", "O", "Al", "Al", "Al", "Al", "O", "O", "O", "O", "Be", "Be", "O", "O", "O", "O", "Be", "Be", "Be", "Be", "O", "O", "O", "O", "Be", "Be", "O", "O", "O", "O", "Al", "Al", "Al", "Al", "O", "O", "O", "O", "O", "O", "O", "O", "Al", "Al", "Al", "Al", "Al", "Al", "Al", "Al", "O", "O", "O", "O", "O", "O", "O", "O", "Al", "Al", "Al", "Al", "O", "O", "O", "O", "Be", "Be", "O", "O", "O", "O", "Be", "Be", "Be", "Be", "O", "O", "O", "O", "Be", "Be", "O", "O", "O", "O", "Al", "Al", "Al", "Al", "O", "O", "O", "O", "O", "O", "O", "O", "Al", "Al", "Al", "Al", "Al", "Al", "Al", "Al", "O", "O", "O", "O", "O", "O", "O", "O", "Al", "Al", "Al", "Al", "O", "O", "O", "O", "Be", "Be", "O", "O", "O", "O", "Be", "Be", "Al", "Al", "Al", "Al", "Al", "Al", "Al", "Al", "Al", "Al", "Al", "Al", "Al", "Al", "Al", "Al", "Al", "Al", "Al", "Al", "Al", "Al", "Al", "Al", "Al", "Al", "Al", "Al", "Al", "Al", "Al", "Al", "Al", "Al", "Al", "Al", "Al", "Al", "Al", "Al", "Al", "Al", "Al", "Al", "Al", "Al", "Al", "Al", "Al", "Al", "Al", "Al", "Al", "Al", "Al", "Al"], "positions_angstrom": [[-4.685, 1.367, 5.5], [-15.057, 1.367, 5.5], [-4.823, 5.427, 5.797], [-15.195, 5.427, 5.797], [-4.823, 2.772, 5.797], [-15.195, 2.772, 5.797], [-7.535, 1.367, 6.229], [-17.907, 1.367, 6.229], [-9.052, 1.366, 6.188], [-19.424, 1.366, 6.188], [-9.594, 4.098, 6.244], [-19.966, 4.098, 6.244], [-0.918, 4.098, 6.787], [-11.29, 4.098, 6.787], [-5.936, 4.099, 6.508], [-16.309, 4.099, 6.508], [-2.63, 4.099, 6.742], [-13.003, 4.099, 6.742], [-2.621, 1.367, 6.972], [-12.994, 1.367, 6.972], [-7.116, 0.022, 6.949], [-17.489, 0.022, 6.949], [-7.116, 2.711, 6.95], [-17.488, 2.711, 6.95], [-9.011, 5.452, 7.374], [-19.384, 5.452, 7.374], [-9.011, 2.744, 7.374], [-19.384, 2.744, 7.374], [-3.685, 5.45, 7.411], [-14.057, 5.45, 7.411], [-3.685, 2.748, 7.412], [-14.057, 2.748, 7.412], [-0.466, 5.404, 7.964], [-10.838, 5.404, 7.964], [-0.466, 2.792, 7.964], [-10.838, 2.792, 7.964], [-4.872, 4.099, 7.986], [-15.244, 4.099, 7.986], [-4.85, 1.367, 8.235], [-15.222, 1.367, 8.235], [-1.513, 1.366, 8.574], [-11.885, 1.366, 8.574], [-6.643, 1.367, 8.639], [-17.016, 1.367, 8.639], [-8.539, 1.366, 8.664], [-18.912, 1.366, 8.664], [-8.842, 4.098, 8.751], [-19.215, 4.098, 8.751], [-0.083, 4.098, 8.95], [-10.455, 4.098, 8.95], [-2.877, 0.082, 9.176], [-13.25, 0.082, 9.176], [-2.877, 2.651, 9.176], [-13.249, 2.651, 9.176], [-5.576, 4.098, 9.389], [-15.948, 4.098, 9.389], [-3.826, 1.367, 9.554], [-14.198, 1.367, 9.554], [-6.537, 5.368, 9.787], [-16.91, 5.368, 9.787], [-6.537, 2.829, 9.787], [-16.91, 2.829, 9.787], [-9.226, 1.366, 10.092], [-19.598, 1.366, 10.092], [-0.539, 1.366, 10.186], [-10.911, 1.366, 10.186], [-0.815, 4.098, 10.292], [-11.187, 4.098, 10.292], [-2.761, 4.098, 10.375], [-13.133, 4.098, 10.375], [-7.964, 4.098, 10.407], [-18.336, 4.098, 10.407], [-4.586, 4.098, 10.731], [-14.959, 4.098, 10.731], [-4.471, 1.366, 10.99], [-14.843, 1.366, 10.99], [-8.955, 0.085, 11.11], [-19.328, 0.085, 11.11], [-8.955, 2.647, 11.11], [-19.328, 2.647, 11.11], [-0.453, 0.0, 11.482], [-10.825, 0.0, 11.482], [-0.453, 2.732, 11.482], [-10.825, 2.732, 11.482], [-5.639, 0.0, 11.482], [-16.011, 0.0, 11.482], [-5.639, 2.732, 11.482], [-16.011, 2.732, 11.482], [-2.321, 5.376, 11.859], [-12.692, 5.381, 11.872], [-2.321, 2.821, 11.859], [-12.692, 2.816, 11.872], [-6.81, 4.098, 11.958], [-17.172, 4.098, 11.976], [-6.703, 1.366, 12.242], [-17.058, 1.366, 12.253], [-3.3, 1.366, 12.525], [-13.696, 1.367, 12.553], [-8.525, 1.367, 12.581], [-18.896, 1.367, 12.607], [-0.102, 1.366, 12.712], [-10.451, 1.366, 12.698], [-0.375, 4.098, 12.818], [-10.742, 4.098, 12.792], [-2.035, 4.098, 12.854], [-12.426, 4.099, 12.852], [-4.735, 0.091, 13.134], [-15.098, 0.094, 13.18], [-4.735, 2.642, 13.134], [-15.098, 2.64, 13.18], [-7.478, 4.098, 13.367], [-17.864, 4.099, 13.4], [-5.656, 1.367, 13.549], [-16.061, 1.367, 13.611], [-8.429, 5.358, 13.786], [-18.794, 5.384, 13.783], [-8.429, 2.839, 13.786], [-18.794, 2.814, 13.783], [-0.773, 1.367, 14.122], [-11.097, 1.367, 14.099], [-2.436, 1.367, 14.178], [-12.753, 1.368, 14.196], [-2.712, 4.099, 14.267], [-13.064, 4.1, 14.284], [-4.646, 4.099, 14.298], [-15.025, 4.099, 14.368], [-9.802, 4.099, 14.391], [-20.191, 4.099, 14.477], [-6.449, 4.099, 14.655], [-16.824, 4.1, 14.738], [-6.346, 1.367, 14.952], [-16.728, 1.368, 15.044], [-0.514, 0.087, 15.165], [-10.79, 0.066, 15.108], [-0.514, 2.647, 15.165], [-10.789, 2.669, 15.108], [-2.381, 0.003, 15.496], [-12.677, 0.009, 15.49], [-2.381, 2.73, 15.496], [-12.676, 2.728, 15.49], [-7.518, 0.032, 15.456], [-17.976, 0.001, 15.535], [-7.517, 2.702, 15.458], [-17.976, 2.734, 15.536], [-4.265, 5.383, 15.778], [-14.538, 5.395, 15.898], [-4.265, 2.814, 15.778], [-14.538, 2.807, 15.898], [-8.471, 4.1, 16.128], [-19.072, 4.1, 15.954], [-8.568, 1.367, 16.043], [-19.001, 1.368, 16.14], [-5.246, 1.367, 16.425], [-15.619, 1.369, 16.54], [-20.73, 1.367, 16.481], [-10.27, 1.368, 16.41], [-2.116, 1.367, 16.73], [-12.21, 1.369, 16.698], [-2.403, 4.099, 16.787], [-12.551, 4.101, 16.749], [-4.081, 4.098, 16.747], [-14.193, 4.101, 16.87], [-6.508, -0.022, 17.192], [-16.927, -0.004, 17.214], [-6.508, 2.758, 17.191], [-16.927, 2.743, 17.214], [-7.407, 4.101, 17.441], [-16.289, 4.102, 17.708], [-30.327, 5.469, 18.911], [-26.181, 5.448, 18.772], [-23.383, 4.098, 18.654], [-20.753, 5.47, 18.992], [-17.938, 5.504, 18.848], [-14.548, 5.493, 19.099], [-32.738, 4.103, 18.53], [-30.328, 8.208, 18.91], [-26.181, 8.22, 18.77], [-23.687, 6.831, 18.426], [-20.749, 8.212, 18.99], [-17.938, 8.169, 18.849], [-14.547, 8.185, 19.099], [-32.874, 6.835, 18.576], [-31.193, 6.841, 21.066], [-28.185, 6.838, 20.702], [-25.197, 6.84, 20.983], [-22.275, 6.844, 20.901], [-19.321, 6.842, 20.984], [-16.347, 6.84, 20.861], [-13.348, 6.842, 21.118], [-31.191, 4.109, 21.078], [-28.165, 4.106, 20.519], [-25.121, 4.108, 20.99], [-22.184, 4.112, 21.026], [-19.293, 4.11, 20.978], [-16.343, 4.108, 20.774], [-13.356, 4.11, 21.065], [-29.649, 5.477, 22.956], [-26.685, 5.477, 22.956], [-23.722, 5.477, 22.956], [-20.758, 5.477, 22.956], [-17.794, 5.477, 22.956], [-14.831, 5.477, 22.956], [-32.612, 5.477, 22.956], [-29.649, 8.209, 22.956], [-26.685, 8.209, 22.956], [-23.722, 8.209, 22.956], [-20.758, 8.209, 22.956], [-17.794, 8.209, 22.956], [-14.831, 8.209, 22.956], [-32.612, 8.209, 22.956], [-31.13, 6.843, 24.95], [-28.167, 6.843, 24.95], [-25.203, 6.843, 24.95], [-22.24, 6.843, 24.95], [-19.276, 6.843, 24.95], [-16.313, 6.843, 24.95], [-13.349, 6.843, 24.95], [-31.13, 4.111, 24.95], [-28.167, 4.111, 24.95], [-25.203, 4.111, 24.95], [-22.24, 4.111, 24.95], [-19.276, 4.111, 24.95], [-16.313, 4.111, 24.95], [-13.349, 4.111, 24.95]]}, "notes_on_the_results": {"warnings": ["The first layer's atoms have moved sideways against one another by 0.7 Å in rms, so that layer has turned or rearranged under the rest of the film, and the results are for that structure. In PET-MAD this placing takes 0.88 J/m² to part, against a median of 0.86 for all 16.", "The ceramic's highest atom, from which the height is taken, is one Be that stands 0.24 Å higher than the top of the bare face. It needn't have risen alone.", "Relaxed from where they part, the two sides would give 1.30 J/m². The work to part is less, since a side lies lower when it's relaxed as it was first made."]}, "run_times": ["search of a film's placings with PET-MAD (224 atoms): 505 s on 16 vCPUs (AMD EPYC).", "r²SCAN+rVV10 relaxation of a slab, 5 runs (56 to 224 atoms): 38 to 1,323 s each on 16 vCPUs (AMD EPYC, Intel Xeon).", "r²SCAN+rVV10 levels of a slab (224 atoms): 186 s on 16 vCPUs (Intel Xeon)."]}